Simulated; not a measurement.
{"formula": "La3Si6N11", "space_group": "P4bm", "property": "Seebeck coefficient against doping and temperature", "of": {"carriers": "holes"}, "method": {"name": "Boltzmann equation at a constant relaxation time, on r²SCAN's bands with spin–orbit coupling", "program": "The DFT code and BoltzTraP2 26.3.1", "known_error": "In our only tests with gaps over 1 eV in r²SCAN, on three oxides and TiCoSb, whose gaps reach 2.2 eV, it fell short of all 14 measured coefficients, typically by a third. Our checks add no k-points between the lines that a note describes, so a value can occasionally be off by several times what they show, above all where many bands cross near an edge, as in a supercell."}, "notes": ["Each mass is that of one parabolic band with as many holes and the same conductivity or Seebeck coefficient.", "The values without an axis are for grains of all orientations side by side.", "While one sign of carrier conducts, the coefficient depends on how the relaxation time changes with energy, and not on its length. The second set of values has scattering in proportion to the density of states, which in doped crystals missed measurements by more, nearly always falling short, and sometimes had the wrong sign.", "The highest power factor is sought among the dopings of 10¹⁷ to 10²¹ per cm³ that give the coefficient the carriers' own sign, and leave the Fermi level within 0.5 eV of the gap.", "Doping only moves the Fermi level in the static crystal's bands, which is crude at 10²¹ per cm³. Phonon drag and polarons are left out, and whether the crystal can be so doped or so heated isn't calculated.", "The remaining notes are on the crystal's structure and ground state.", "The gap in r²SCAN is typically 20 to 30% too narrow, by our tests."], "structure": {"cell": {"a": 10.197, "c": 4.85}, "sites": [["La", "2a", 0, 0, 0], ["La", "4c", 0.181, 0.681, 0.0132], ["Si", "4c", 0.3833, 0.8833, 0.0442], ["Si", "8d", 0.0783, 0.2094, 0.5344], ["N", "2b", 0.5, 0, 0.0696], ["N", "4c", 0.3463, 0.8463, 0.6981], ["N", "8d", 0.0744, 0.233, 0.1817], ["N", "8d", 0.0799, 0.822, 0.6406]], "relaxed_in": "r²SCAN", "starting_structure": "a measured one from the Crystallography Open Database"}, "values": {"net_doping_per_cm3": [1e+18, 1e+19, 1e+20, 1e+21], "seebeck_coefficient_microvolt_per_K": {"300 K": [551, 354, 169, 42], "600 K": [639, 441, 247, 78], "900 K": [687, 489, 292, 108]}, "seebeck_coefficient_with_scattering_by_density_of_states_microvolt_per_K": {"300 K": [500, 304, 122, -14], "600 K": [581, 383, 189, 19], "900 K": [630, 432, 235, 51]}, "seebeck_coefficient_by_axis_microvolt_per_K": {"a": {"300 K": [547, 350, 163, null], "600 K": [622, 424, 229, null], "900 K": [668, 470, 273, null]}, "c": {"300 K": [556, 359, 176, 65], "600 K": [656, 458, 265, 98], "900 K": [703, 505, 308, 119]}}, "conductivity_over_relaxation_time_1e18_per_ohm_m_s": {"300 K": [0.017, 0.17, 1.7, 11], "600 K": [0.014, 0.14, 1.3, 9.2], "900 K": [0.011, 0.11, 1.0, 7.4]}, "conductivity_over_relaxation_time_by_axis_1e18_per_ohm_m_s": {"a": {"300 K": [0.014, 0.14, 1.4, null], "600 K": [0.011, 0.11, 1.0, null], "900 K": [0.0074, 0.073, 0.7, null]}, "c": {"300 K": [0.023, 0.23, 2.3, 19], "600 K": [0.021, 0.21, 2.0, 16], "900 K": [0.017, 0.17, 1.6, 13]}}, "fermi_level_below_the_valence_band_top_eV": {"300 K": [-0.1, -0.04, 0.03, 0.18], "600 K": [-0.26, -0.14, -0.02, 0.16], "900 K": [-0.46, -0.28, -0.09, 0.13]}, "conductivity_mass_in_electron_masses": {"300 K": [1.6, 1.6, 1.7, 2.5], "600 K": [2.0, 2.0, 2.1, 3.1], "900 K": [2.7, 2.7, 2.8, 3.8]}, "seebeck_mass_in_electron_masses": {"300 K": [1.6, 1.6, 1.6, 1.4], "600 K": [1.5, 1.5, 1.5, 1.3], "900 K": [1.5, 1.5, 1.5, 1.3]}, "highest_power_factor_over_relaxation_time_1e10_W_per_m_K2_s": {"300 K": 4.8, "600 K": 9.6, "900 K": 12}, "doping_at_that_power_factor_per_cm3": {"300 K": 2e+20, "600 K": 3e+20, "900 K": 4e+20}, "seebeck_coefficient_at_that_power_factor_microvolt_per_K": {"300 K": 140, "600 K": 171, "900 K": 185}, "gap_of_these_bands_eV": 3.45}, "ground_state": {"method": "r²SCAN", "program": "dft", "energy_above_hull_meV_per_atom": 0, "magnetic_order": "none"}, "notes_on_the_results": {"notes": ["The bands have a gap of 3.45 eV, against a gap of 3.45 eV without spin–orbit coupling. r²SCAN puts empty f bands too low and filled ones too high, so these results would be unreliable if the narrow f bands of La lay near a band edge, which this calculation doesn't tell.", "Within 0.3 eV of their top, the valence bands have maxima at Z (one valley) and at R (2 valleys, in one spin–orbit branch, 0.17 eV lower). Valleys with a barrier of under 15 meV between them count as one. Where the coupling parts the spins, a valley that is named for a point may lie beside it. Where two bands cross, the interpolation can make the crossing look like a valley.", "The sums count the calculated bands' states within 1.2 eV of the band edges, with BoltzTraP2's limit on the Fermi function's argument (fd._FD_XMAX) set to 60. For the second set, our script finds the mean squared velocity at each energy in bins of 0.005 meV, on up to eight randomly shifted k-meshes.", "BoltzTraP2 interpolated the bands from 174 k-points that symmetry leaves distinct, and misses further points near the edges by about 1 meV. The crystal's lattice planes lie up to 10.2 Å apart, so each k-point near a band edge was put on a line of 12 across the zone, at right angles to those planes. As a check, the sums were repeated with lines of half as many, with other random shifts. That changes the given tables of Seebeck coefficients and conductivities by 5% or less, with a coefficient's size taken as at least 86 μV/K and at most 500. Any that it changes by over 5%, or doesn't give, is null, as is an axis's coefficient wherever its conductivity is. So is any mass or power factor that rests on one, or itself changes by over 10%, or whose best doping isn't settled."]}, "run_times": {"this_property": ["r²SCAN+SOC single point with band energies, 2 runs (40 atoms, 24 k-points): 46 s (bands at 15 k-points) and 2.3 min (bands at 77 k-points) on 16 vCPUs (AMD EPYC).", "r²SCAN+SOC single point with band energies (40 atoms, 24 k-points, bands at 120 k-points): 9.3 min on 16 vCPUs (Intel Xeon).", "BoltzTraP2, band interpolation and Boltzmann transport, 2 runs (40 atoms, 102 bands): 51 s (174 irreducible k-points) and 54 s (72 irreducible k-points) on 4 vCPUs (AMD EPYC).", "BoltzTraP2, band interpolation and search for valleys (40 atoms, 102 bands, 60 irreducible k-points): 3 s on 4 vCPUs (AMD EPYC).", "Together these used 3.4 vCPU-hours."]}}